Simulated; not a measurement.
{"formula": "Ca3LaAl8", "space_group": "P3m1", "property": "Bader charges", "method": {"name": "r²SCAN, with Bader's analysis of the density", "program": "our DFT code", "known_error": "In our tests on over 100 crystals, our DFT code's and VASP's mean charges of an element differed by 0.01 e in the median, and by about 0.3 e at most, in perchlorates, where our DFT code's match a calculation with all the electrons."}, "notes": ["Sites are numbered by element in the order of the structure's list, and are given only where an element's atoms differ by 0.05 e or more.", "A Bader charge is not an oxidation state: in a salt it's usually smaller, and in an alloy it also counts how the atoms share the space.", "Our own script averages the atoms' charges, and gives any maximum of the density on a bond between two like atoms of a non-metal or metalloid to those atoms.", "Electrons between the atoms, as in an electride, count as an atom's unless the density has a maximum there."], "caution": "The crystal's structure or ground state is in some doubt; see the notes after the results.", "values": {"mean_charges_e": {"Ca": 1.27, "La": 1.07, "Al": -0.61}, "charges_of_unlike_sites_e": {"Al1": -0.57, "Al2": -0.48, "Al3": -0.67, "Al4": -0.61}, "mean_basin_volumes_Å3": {"Ca": 14.5, "La": 24.3, "Al": 23.9}}, "structure": {"cell": {"a": 5.675, "c": 9.285}, "sites": [["Ca", "1a", 0, 0, 0], ["Ca", "1a", 0, 0, 0.3647], ["Ca", "1b", "1/3", "2/3", 0.497], ["La", "1b", "1/3", "2/3", 0.8638], ["Al", "1c", "2/3", "1/3", 0.4255], ["Al", "1c", "2/3", "1/3", 0.9309], ["Al", "3d", 0.4973, 0.5027, 0.1821], ["Al", "3d", 0.836, 0.164, 0.6796]], "relaxed_in": "r²SCAN", "starting_structure": "a calculated one from the Alexandria database"}, "ground_state": {"method": "r²SCAN", "program": "our DFT code", "energy_above_hull_meV_per_atom": 20, "magnetic_order": "none"}, "notes_on_the_results": {"notes": ["The remaining notes are on the crystal's structure and ground state.", "Another structure of this formula, one built by analogy with a form of Ca₃GdAl₈, in space group R3m, lies 16 meV per atom below the crystal."]}, "run_times": {"this_property": ["Our DFT code, r²SCAN single point with Bader charges (12 atoms, 450 k-points): 32 s on 4 vCPUs (AMD EPYC)."]}}